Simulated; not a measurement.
{"formula": "KLuW2O8", "space_group": "C2/c", "property": "relaxed structure and ground state", "method": {"name": "vdW-DF-cx", "program": "VASP 6.6.1", "in_general": "The crystal is relaxed with density functional theory in VASP, a plane-wave PAW code, using vdW-DF-cx, a nonlocal van der Waals functional, with spin. DFT starts from a learned potential's guess (PET-MAD or PET-OMat) where that lies near the starting structure, and from the starting structure too where the guess goes far. A few collinear magnetic orders are tried wherever a moment survives, and the relaxation keeps the starting symmetry unless such an order lowers it. All this is at 0 K, for perfectly ordered crystals, without zero-point energy, spin–orbit coupling or a Hubbard U. VASP gives the energies, forces and stresses, and our own optimiser moves the atoms and the cell, with the stress corrected for the finite cutoff."}, "structure": {"cell": {"a": 10.592, "b": 10.246, "c": 7.457, "beta": 130.64}, "sites": [["K", "4e", 0, 0.2013, 0.25], ["Lu", "4e", 0, 0.7724, 0.25], ["W", "8f", 0.1979, 0.5009, 0.2341], ["O", "8f", 0.0222, 0.3898, 0.9683], ["O", "8f", 0.1237, 0.084, 0.6876], ["O", "8f", 0.1918, 0.4244, 0.4464], ["O", "8f", 0.2215, 0.1598, 0.1214]], "relaxed_in": "vdW-DF-cx", "starting_structure": "a measured one from the Crystallography Open Database", "before_relaxation": {"space_group": "C2/c", "cell": {"a": 10.591, "b": 10.245, "c": 7.5, "beta": 130.73}, "sites": [["K", "4e", 0, 0.201, 0.25], ["Lu", "4e", 0, 0.7718, 0.25], ["W", "8f", 0.1971, 0.4999, 0.2356], ["O", "8f", 0.0233, 0.3894, 0.9686], ["O", "8f", 0.1266, 0.083, 0.6891], ["O", "8f", 0.1901, 0.4232, 0.4421], ["O", "8f", 0.2212, 0.1588, 0.1218]]}}, "values": {"volume_Å3_per_atom": 12.79, "density_g_per_cm3": 7.68, "formation_energy_eV_per_atom": -2.641, "band_gap_eV": 3.47, "least_direct_gap_eV": 3.5, "magnetic_order": "none"}, "measured": ["Measured at an unlisted temperature: a = 10.591 Å, b = 10.245 Å, c = 7.500 Å and β = 130.73° (Wang et al., Crystal Growth & Design, 2005; COD 4505086). The relaxed volume is 0.4% smaller. In the measured cell, the relaxed fractional coordinates put every atom within 0.03 Å of its measured place."], "notes_on_the_results": {"notes": ["Relaxed KLuW₂O₈: space group C2/c, 24 atoms in the primitive cell, 12.79 Å³ per atom, 7.68 g/cm³", "Neighbours: K has 12 O at 2.76 to 3.36 Å [2 more O at 3.83 Å]. Lu has 8 O (6 at 2.21 to 2.28 and 2 at 2.70 Å). W has 6 O at 1.80 to 2.24 Å [WO₆ octahedron, uneven bonds, angles 73 to 105°]. O1 has 2 W at 1.97 and 2.09 Å, 1 Lu at 2.23 Å and 1 K at 2.97 Å. O2 has 1 W at 1.80 Å, 1 Lu at 2.21 Å and 2 K at 2.87 and 3.36 Å. O3 has 2 W at 1.80 and 2.24 Å (134° apart) and 2 K at 2.76 and 2.80 Å. O4 has 1 W at 1.83 Å, 2 Lu at 2.28 and 2.70 Å and 1 K at 3.09 Å. The shortest W–W distance is 3.27 Å, Lu–W 3.53 Å, K–W 3.65 Å and K–Lu 3.74 Å.", "Formation energy: −2.641 eV per atom, from bcc K (space group Im-3m), hcp Lu (space group P6_3/mmc), bcc W (space group Im-3m) and O₂ molecules.", "Magnetism: no moments survive from a start with parallel spins.", "Band gap (vdW-DF-cx): 3.47 eV, indirect, from a point near k = (0.24, 0.41, −0.18) to a point near k = (0, 0.44, 0). At their nearest, the two edges' k-points lie 0.16 Å⁻¹ apart. The least direct gap is 3.50 eV, at a point near k = (0, 0.43, 0). Here k is in the reciprocal axes of the conventional cell."]}, "run_times": {"this_calculation": ["VASP, vdW-DF-cx single point, 2 runs (24 atoms): 2.4 min (16 k-points, spin-polarised, light settings) and 4.9 min (4×4×4 k-mesh) on 32 vCPUs.", "The learned potential PET-OMat, finite-difference Hessian to precondition DFT's relaxation (24 atoms): 15 s on 4 vCPUs (AMD EPYC).", "VASP, vdW-DF-cx relaxation (24 atoms, 16 k-points, 5 steps): 6.2 min on 32 vCPUs (Intel Xeon).", "VASP, vdW-DF-cx single point with band energies (24 atoms, 3×3×3 k-mesh, bands at 117 k-points): 6.9 min on 32 vCPUs (AMD EPYC).", "Together these used 11 vCPU-hours."]}}